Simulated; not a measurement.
{"formula": "Cs3HoY2Se6", "space_group": "C2/m", "property": "refractive index and optical absorption", "method": {"name": "r²SCAN+rVV10 by independent particles, moved to HSE06's gap, without excitons, local fields, phonons or spin–orbit coupling", "program": "our DFT code", "known_error": "We have no test with 4f electrons held in the core, and in our tests on 54 other crystals with direct gaps over 1.2 eV, it missed the refractive index measured below the gap by 3% on average."}, "notes": ["The 4f electrons of Ho are held in the core, so every transition from or to them is missing, and the real crystal can absorb light below these onsets.", "The onsets share the error of HSE06's gap. In our tests on six semiconductors with 4f electrons in the core, HSE06's gap was narrower than the measured one, mostly an edge of absorption, by 0.35 eV on average and by up to 0.6.", "Coordinates of k are in the reciprocal axes of the conventional cell.", "The remaining notes are on the crystal's structure and ground state.", "Ho is calculated as trivalent, with its 4f electrons held in the core, so their moment and levels are left out. Its PAW file is pslibrary's, regenerated with an added f projector that was set by agreement with VASP.", "The gap in r²SCAN+rVV10 is usually too narrow, but the 4f levels that are left out, above all Pr's and Tb's, can really lie inside a wide gap, and make the real one narrower still."], "structure": {"cell": {"a": 7.282, "b": 12.614, "c": 8.657, "beta": 106.28}, "sites": [["Cs", "2a", 0, 0, 0], ["Cs", "4g", 0, 0.3329, 0], ["Ho", "2d", 0, 0.5, 0.5], ["Y", "4h", 0, 0.1666, 0.5], ["Se", "4i", 0.2307, 0, 0.6868], ["Se", "8j", 0.2279, 0.3342, 0.6865]], "relaxed_in": "r²SCAN+rVV10", "starting_structure": "a calculated one from the Alexandria database"}, "values": {"refractive_index_at_long_wavelengths": 2.27, "electronic_permittivity": 5.16, "refractive_index_at_589_nm": 2.41, "refractive_index_at_589_nm_by_polarisation": {"perpendicular to the ab plane": 2.35, "along a": 2.44, "along b": 2.44}, "birefringence_at_long_wavelengths": 0.062, "birefringence_at_589_nm": 0.087, "abbe_number": 11, "onset_of_direct_absorption_at_1_per_μm_eV": 3.37, "onset_above_band_gap_eV": 0.76, "onset_of_direct_absorption_at_10_per_μm_eV": 3.46, "direct_absorption_at_589_nm_per_μm": 0, "efficiency_of_an_ideal_solar_cell_0.5_μm_thick_by_direct_absorption_percent": 1.4}, "ground_state": {"method": "r²SCAN+rVV10", "program": "our DFT code", "energy_above_hull_meV_per_atom": 1, "magnetic_order_without_4f_moments": "none"}, "notes_on_the_results": {"notes": ["Every transition is moved up by 0.53 eV, which makes the least direct gap 3.07 eV, as in HSE06. The band gap in HSE06 is 2.61 eV, and without phonons nothing is absorbed between the two.", "The transition across r²SCAN+rVV10's least direct gap, at a point near k = (0.51, 0.3, −0.45), is forbidden or nearly so: its Kane energy 2|p|²/m is under 0.01 eV. The first transition at that point whose mean Kane energy is 1 eV or more lies 0.39 eV higher.", "The polarisations' onsets lie close together: their spread, from where one reaches 1 per μm to where all do, is 0.02 eV.", "Up to 10 eV, the mean ε₂, smoothed by 0.1 eV, has peaks of 7.0 at 4.1 eV and 8.7 at 7.1 eV.", "Sunlight (AM1.5G) offers 4.9 mA/cm² above the band gap of 2.61 eV, of which a film 500 nm thick on a mirror, with no reflection at its front, absorbs 0.7 by direct transitions. With only the radiative loss of a perfect absorber with that gap, a film's efficiency would be 1.4%. With so indirect a gap a real film also absorbs with a phonon's help, as silicon does, and could be far more efficient."]}, "run_times": {"this_property": ["Our DFT code, HSE06 single point with band energies (12 atoms, 30 k-points, bands at 5 k-points): 2.9 min on 16 vCPUs (Intel Xeon).", "Our DFT code, r²SCAN+rVV10 single point with independent-particle optics (12 atoms, 48 k-points, 160 bands, k·p interpolation between the k-points): 2.0 min on 4 vCPUs (Intel Xeon).", "Our DFT code, r²SCAN+rVV10 single point with independent-particle optics (12 atoms, 48 k-points, 1 k-point for the optics, 43 empty bands): 48 s on 4 vCPUs (Intel Xeon).", "Together these used 57 vCPU-minutes."]}}